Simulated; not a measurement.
{"formula": "Y3PtTe", "space_group": "P2_1/m", "property": "orbital make-up of the electronic states", "method": {"name": "r²SCAN+rVV10, with Löwdin's projections of the states", "program": "our DFT code", "known_error": "In our tests on 61 crystals, our DFT code and VASP agreed within 0.05 eV on a centre and 1 point on a share nine times in ten, but another choice of orbitals often changes a share by 10 to 60% of itself, and typically moves a centre by 0.1 eV, or by 0.3 for an early metal's d and 0.7 for a metal's p."}, "notes": ["Our DFT code projects the states on free atoms' orbitals, made orthogonal by Löwdin's method, and our own script averages over energy, so counts and shares are approximate.", "A shell's centre is the mean energy of the middle 80% of its filled states, over all its element's atoms, and its marks are the means around their 10% and 90% points. Its count includes its share of the bonds, so a formally empty shell has one too.", "Energies are from the Fermi level, and states are counted down to −12 eV, or −17 for Y 4d, Te 5s and Te 5p. A shell may have gaps between its marks, so its centre is a mean and needn't be a level. Weight in a distant band can pull a mark far out, and the centre too.", "Densities of states are of both spins, and are converged to about 5%, except beside narrow peaks and in dips. Those at the Fermi level are averaged over about 0.1 eV, so beside a steep edge they take in its tail.", "The rest of the states lies in shells that aren't named, such as most elements' outer s, or in no orbital, as between the atoms. Most metals' empty p shells aren't projected on, so their neighbours' counts and shares take in part of that weight.", "The d shell of Y is wide enough to take in part of the neighbours' states, so its weight in the filled states and at the Fermi level can be too high.", "These states are calculated without spin–orbit coupling, which would split Pt 5d and Te 5p."], "structure": {"cell": {"a": 7.048, "b": 4.049, "c": 9.615, "beta": 94.43}, "sites": [["Y", "2e", 0.0178, 0.25, 0.1597], ["Y", "2e", 0.5231, 0.25, 0.1645], ["Y", "2e", 0.696, 0.25, 0.5817], ["Pt", "2e", 0.7389, 0.25, 0.9142], ["Te", "2e", 0.2052, 0.25, 0.6484]], "relaxed_in": "r²SCAN+rVV10", "starting_structure": "a calculated one from the Alexandria database"}, "values": {"filled_shells": {"Y 4d": {"electrons_per_atom": 2.1, "centre_eV": -2.29, "lower_mark_eV": -5.2, "upper_mark_eV": -0.3}, "Pt 5d": {"electrons_per_atom": 8.9, "centre_eV": -3.89, "lower_mark_eV": -4.4, "upper_mark_eV": -3.4}, "Te 5s": {"electrons_per_atom": 1.7, "centre_eV": -12.4, "lower_mark_eV": -12.7, "upper_mark_eV": -11.4}, "Te 5p": {"electrons_per_atom": 4.5, "centre_eV": -4.11, "lower_mark_eV": -5.3, "upper_mark_eV": -2.7}}, "states_at_the_fermi_level_per_eV_per_atom": 0.65, "mean_states_per_eV_per_atom_in_ranges_from_the_fermi_level": {"−1.5 to 0 eV": 0.61, "−0.3 to 0 eV": 0.59, "0 to 0.3 eV": 0.73, "0 to 1.5 eV": 0.84}, "shares_at_the_fermi_level_percent": {"Y 4d": 79, "Pt 5d": 2, "Te 5p": 2, "the rest": 16}, "states_at_the_fermi_level_per_eV_per_atom_of_its_element": {"Y 4d": 0.86, "Pt 5d": 0.073, "Te 5s": 0.005, "Te 5p": 0.064}}, "ground_state": {"method": "r²SCAN+rVV10", "program": "our DFT code", "energy_above_hull_meV_per_atom": 83, "magnetic_order": "none"}, "notes_on_the_results": {"notes": ["Within 1.5 eV of the Fermi level the density of states, per eV and atom and averaged over about 0.1 eV, is highest (1.10) at +0.85 eV. Within 1.5 eV of the Fermi level it is lowest (0.44) at −0.40 eV."]}, "run_times": {"this_property": ["Our DFT code, r²SCAN+rVV10 single point with density of states (10 atoms, 180 k-points, 1,120-point k-mesh for the density of states): 51 s on 16 vCPUs (AMD EPYC)."]}}